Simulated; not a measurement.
{"formula": "ScSbSe3", "space_group": "P2_1/m", "property": "Seebeck coefficient against doping and temperature", "of": {"carriers": "holes"}, "method": {"name": "Boltzmann equation at a constant relaxation time, on r²SCAN's bands with spin–orbit coupling and without rVV10", "program": "The DFT code and BoltzTraP2 26.3.1", "known_error": "In our tests on 18 doped crystals with gaps under 1 eV in r²SCAN, it missed 76 measured coefficients by 24 μV/K in the median, and nine in ten by under 100. Our checks add no k-points between the lines that a note describes, so a value can occasionally be off by several times what they show, above all where many bands cross near an edge, as in a supercell."}, "notes": ["Each mass is that of one parabolic band with as many holes and the same conductivity or Seebeck coefficient. Those are of the holes alone, and count the undoped crystal's own among them.", "The values without an axis are for grains of all orientations side by side. In so low a symmetry the axes are the conductivity's principal ones, which are found anew at each doping and temperature.", "While one sign of carrier conducts, the coefficient depends on how the relaxation time changes with energy, and not on its length. The second set of values has scattering in proportion to the density of states, which in doped crystals missed measurements by more, nearly always falling short, and sometimes had the wrong sign.", "The highest power factor is sought among the dopings of 10¹⁷ to 10²¹ per cm³ that give the coefficient the carriers' own sign, and leave the Fermi level within 0.5 eV of the gap.", "Doping only moves the Fermi level in the static crystal's bands, which is crude at 10²¹ per cm³. Phonon drag and polarons are left out, and whether the crystal can be so doped or so heated isn't calculated.", "The remaining notes are on the crystal's structure and ground state.", "Without spin–orbit coupling, a narrow gap in r²SCAN+rVV10 of a compound of Sb, Te, Hg or Tl can be too wide as well as too narrow."], "caution": "Some of these results are doubtful; see the notes after them.", "values": {"net_doping_per_cm3": [1e+18, 1e+19, 1e+20, 1e+21], "seebeck_coefficient_microvolt_per_K": {"300 K": [435, 240, 80, 19], "600 K": [517, 323, 141, 36], "900 K": [309, 367, 186, 52]}, "seebeck_coefficient_with_scattering_by_density_of_states_microvolt_per_K": {"300 K": [397, 204, 50, 15], "600 K": [472, 276, 94, 15], "900 K": [388, 317, 131, 16]}, "seebeck_coefficient_by_axis_microvolt_per_K": {"best conducting": {"300 K": [429, 235, 75, 29], "600 K": [511, 315, 134, 55], "900 K": [415, 361, 177, 76]}, "second": {"300 K": [427, 233, 71, 16], "600 K": [504, 308, 172, 28], "900 K": [84, 396, 224, 38]}, "third": {"300 K": [465, 269, 99, -14], "600 K": [548, 357, 123, -14], "900 K": [465, 347, 156, 1]}}, "conductivity_over_relaxation_time_1e18_per_ohm_m_s": {"300 K": [0.05, 0.5, 4.7, 26], "600 K": [0.047, 0.46, 4.3, 25], "900 K": [0.08, 0.42, 3.9, 24]}, "conductivity_over_relaxation_time_by_axis_1e18_per_ohm_m_s": {"best conducting": {"300 K": [0.079, 0.78, 6.9, 37], "600 K": [0.071, 0.7, 6.3, 36], "900 K": [0.1, 0.61, 5.6, 35]}, "second": {"300 K": [0.044, 0.43, 3.7, 34], "600 K": [0.038, 0.38, 3.4, 33], "900 K": [0.085, 0.34, 3.5, 30]}, "third": {"300 K": [0.026, 0.27, 3.3, 6.9], "600 K": [0.031, 0.31, 3.3, 7.4], "900 K": [0.051, 0.31, 2.7, 7.6]}}, "undoped_seebeck_coefficient_microvolt_per_K": {"600 K": 128, "900 K": 103}, "undoped_seebeck_coefficient_with_scattering_by_density_of_states_microvolt_per_K": {"600 K": 436, "900 K": 299}, "undoped_seebeck_coefficient_by_axis_microvolt_per_K": {"best conducting": {"600 K": -340, "900 K": -194}, "second": {"600 K": 382, "900 K": 294}, "third": {"600 K": 673, "900 K": 464}}, "undoped_conductivity_over_relaxation_time_1e18_per_ohm_m_s": {"600 K": 0.0033, "900 K": 0.064}, "undoped_conductivity_over_relaxation_time_by_axis_1e18_per_ohm_m_s": {"best conducting": {"600 K": 0.0042, "900 K": 0.086}, "second": {"600 K": 0.0039, "900 K": 0.073}, "third": {"600 K": 0.0018, "900 K": 0.032}}, "undoped_carriers_of_each_sign_per_cm3": {"600 K": 4.2e+16, "900 K": 9.3e+17}, "fermi_level_below_the_valence_band_top_eV": {"300 K": [-0.07, 0.0, 0.11, 0.44], "600 K": [-0.19, -0.07, 0.09, 0.44], "900 K": [-0.3, -0.15, 0.06, 0.43]}, "conductivity_mass_in_electron_masses": {"300 K": [0.57, 0.57, 0.61, 1.1], "600 K": [0.61, 0.61, 0.65, 1.1], "900 K": [0.67, 0.67, 0.72, 1.2]}, "seebeck_mass_in_electron_masses": {"300 K": [0.63, 0.63, 0.6, 0.64], "600 K": [0.61, 0.61, 0.6, 0.61], "900 K": [0.61, 0.61, 0.61, 0.59]}, "highest_power_factor_over_relaxation_time_1e10_W_per_m_K2_s": {"300 K": 3.5, "600 K": 8.7, "900 K": 14}, "doping_at_that_power_factor_per_cm3": {"300 K": 3e+19, "600 K": 9e+19, "900 K": 2e+20}, "seebeck_coefficient_at_that_power_factor_microvolt_per_K": {"300 K": 146, "600 K": 149, "900 K": 156}, "gap_of_these_bands_eV": 0.77}, "structure": {"cell": {"a": 7.007, "b": 3.888, "c": 9.657, "beta": 89.94}, "sites": [["Sc", "2e", 0.0688, 0.25, 0.326], ["Sb", "2e", 0.4195, 0.25, 0.7017], ["Se", "2e", 0.0876, 0.25, 0.8323], ["Se", "2e", 0.397, 0.25, 0.1587], ["Se", "2e", 0.7772, 0.25, 0.5095]], "relaxed_in": "r²SCAN+rVV10", "starting_structure": "a calculated one from the Alexandria database"}, "ground_state": {"method": "r²SCAN+rVV10", "program": "dft", "energy_above_hull_meV_per_atom": 27, "magnetic_order": "none"}, "notes_on_the_results": {"notes": ["The undoped crystal's own electrons and holes change the coefficient by 10 μV/K or more up to 10¹⁸ per cm³ at 900 K, and the second set's often at heavier doping and lower temperature too. Those values hang on the gap, and on giving electrons and holes the same relaxation time. r²SCAN usually makes a gap too narrow. HSE06 gives these bands a gap of 1.08 eV.", "The bands have a gap of 0.77 eV, against a gap of 0.81 eV without spin–orbit coupling.", "Within 0.3 eV of their top, the valence bands have maxima at the zone-boundary point k = (0.5, 0, 0) (one valley). Here k is in the reciprocal axes of the conventional cell. Valleys with a barrier of under 15 meV between them count as one. Where two bands cross, the interpolation can make the crossing look like a valley.", "The sums count the calculated bands' states within 1.2 eV of the band edges, with BoltzTraP2's limit on the Fermi function's argument (fd._FD_XMAX) set to 60. For the second set, our script finds the mean squared velocity at each energy in bins of 0.005 meV, on up to eight randomly shifted k-meshes.", "BoltzTraP2 interpolated the bands from 777 k-points that symmetry leaves distinct, and misses further points near the edges by about 1 meV. The crystal's lattice planes lie up to 9.7 Å apart, so each k-point near a band edge was put on a line of 12 across the zone, at right angles to those planes. As a check, the sums were repeated with lines of half as many, and with a Fourier series that is smoother from one line to the next, each time with other random shifts. That changes the given tables of Seebeck coefficients and conductivities by 1% or less, with a coefficient's size taken as at least 86 μV/K and at most 500.", "The undoped values hang on the gap, and the coefficient above all on the assumption that electrons and holes have the same relaxation time. At 600 K they hold only for a perfect crystal, since a real one's defects can outnumber so few carriers. At 300 K so few carriers cross the gap that they aren't given."]}, "run_times": {"this_property": ["r²SCAN single point, 2 runs (10 atoms): 7 s (36 k-points) and 13 s (144 k-points) on 4 vCPUs (AMD EPYC).", "r²SCAN single point with band energies (10 atoms, 96 k-points, bands at 139 k-points): 12 s on 16 vCPUs (AMD EPYC).", "r²SCAN single point with band energies (10 atoms, 96 k-points, bands at 40 k-points): 18 s on 4 vCPUs (AMD EPYC).", "r²SCAN+SOC single point with band energies, 5 runs (10 atoms, 72 k-points): from 35 s (bands at 46 k-points) to 2.8 min (bands at 222 k-points) on 16 vCPUs, summing to 7.7 min.", "BoltzTraP2, band interpolation and Boltzmann transport, 3 runs (10 atoms, 10 bands): from 13 s (777 irreducible k-points) to 15 s (603 irreducible k-points) on 4 vCPUs (AMD EPYC), summing to 42 s.", "BoltzTraP2, band interpolation and search for valleys (10 atoms, 10 bands, 339 irreducible k-points): 4 s on 4 vCPUs (AMD EPYC).", "Together these used 2.2 vCPU-hours."]}}